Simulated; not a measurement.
{"formula": "BiGaTeO6", "space_group": "P312", "property": "point defect", "of": {"defect": "Mg on Ga's site"}, "method": {"name": "r²SCAN supercell at one k-point, searched from several starting structures in PBEsol, relaxed in VASP, given its energies by single points in our DFT code, corrected for its size, and set against HSE06's band edges", "program": "VASP 6.6.1 for the supercells' structures, with our DFT code for their energies, our DFT code for the band edges and the permittivity, and pydefect 0.10.1 for the correction", "known_error": "Twenty-four acceptors' levels were 0.26 eV from measured ones on average, and mostly too deep; formation energies were 0.5 eV off for Schottky and Frenkel pairs, nearly all in halides, and a like calculation of neutral oxygen vacancies was 0.8 eV off. All those tests but the oxygen vacancies' had VASP's energies for the supercells, and not our DFT code's. The cells weren't relaxed again in our DFT code, which would usually change the energies only slightly."}, "notes": ["Charges from +1 to −1 were calculated, in a supercell of 72 atoms whose images lie 10.0 Å apart. There, at one mean-value k-point, away from Γ, VASP relaxed eight defect structures with PBEsol, and then, with r²SCAN, the best at each charge that the defect held. A relaxation stops, often at its first step in the second functional, once it is predicted to gain under 4 meV more in the first or 8 meV in the second, and that gain is counted. One that runs out of steps may have up to 50 meV left. The size correction (after Kumagai and Oba) uses a static permittivity of 22 to 29 by axis.", "Only the nearest neighbours are listed, so longer bonds may be left out. In such a compound of Bi, HSE06's gap may be too wide as well as too narrow, and the levels' depths err with it. The edges' error also passes into the formation energies of charged states, and of those with a shallow or localised carrier.", "The remaining notes are on the crystal's structure and ground state.", "With spin–orbit coupling a gap in r²SCAN is usually too narrow, so it needn't be nearer the real one than the gap without."], "values": {"host_band_gap_eV": 3.58, "stable_charges": [0, -1], "transition_levels": [{"charges": "0/-1", "above_valence_band_eV": 0.01, "below_conduction_band_eV": 3.57, "kind": "shallow acceptor"}], "formation_energy_with_fermi_level_at_valence_band_top_eV": {"0": 1.61, "-1": 1.63}, "formation_energy_with_fermi_level_in_mid_gap_eV": -0.16, "growth_for_these_energies": {"favours_the_defect": "most", "chemical_potentials_from_elements_at_0_K_eV": {"Mg": -5.2, "Ga": -3.81}, "in_equilibrium_with": ["O₂ gas at 1000 K and 1 bar", "solid Bi₆Te₂O₁₅", "solid BiTeO₄ from the Materials Project", "solid Mg₃TeO₆ from the Materials Project"]}}, "structure": {"cell": {"a": 5.163, "c": 5.01}, "sites": [["Bi", "1a", 0, 0, 0], ["Ga", "1d", "1/3", "2/3", 0.5], ["Te", "1f", "2/3", "1/3", 0.5], ["O", "6l", 0.3741, 0.0073, 0.2854]], "relaxed_in": "r²SCAN", "starting_structure": "a calculated one from the Open Quantum Materials Database"}, "ground_state": {"method": "r²SCAN", "program": "our DFT code", "energy_above_hull_meV_per_atom": 0, "magnetic_order": "none"}, "notes_on_the_results": {"notes": ["Aligned by the mean electrostatic potential, HSE06's valence-band top lies 0.50 eV below r²SCAN's, and its conduction-band bottom 0.27 eV above r²SCAN's, whose gap is 2.81 eV with the supercell's settings. These values leave out spin–orbit coupling, which narrows the ground state's gap by 0.53 eV. Unless it is said below, a deep level stays put while those edges move, so its depth changes by that edge's shift.", "The formation energies and levels are from single points in our DFT code with r²SCAN, at the same k-point, on the structures that VASP relaxed: the perfect cell's and the defect's at a charge of −1. The elements' energies are our DFT code's too, as the chemical potentials are. The structures, the spins, the orbitals that decide which states count and the band masses are VASP's. So are r²SCAN's own gap and band edges above.", "The level (0/−1) is shallow: no deeper state of its hole was found by a search that began in PBEsol, and a hydrogen-like model with a calculated band mass of 0.64 free-electron masses binds it by roughly 0.015 eV.", "At a charge of −1, it has 6 O at 2.04 Å, where Ga had 6 O at 1.98 Å.", "O₂ is taken as no richer than at 1000 K and 1 bar, and all else is at 0 K. With the Fermi level less than 1.96 eV below the conduction-band bottom its energy is below zero, so it would form until it had pushed the Fermi level back.", "The remaining notes are on the crystal's structure and ground state.", "Without spin–orbit coupling, a wide gap in r²SCAN of an oxide of Bi is typically within about 10% of the measured edge of absorption."]}, "run_times": {"this_property": ["Our DFT code, r²SCAN single point, 3 runs: from 7 s (9 atoms, 96 k-points) to 40 s (72 atoms, 1 k-point) on 4 vCPUs, summing to 87 s.", "Our DFT code, HSE06 single point with band energies (9 atoms, 96 k-points, bands at 3 k-points): 39 s on 16 vCPUs (AMD EPYC).", "Our DFT code, r²SCAN single point with band energies (9 atoms, 6×6×6 k-mesh, bands at 4 k-points): 10 s on 4 vCPUs (AMD EPYC).", "Our DFT code, r²SCAN DFPT Γ-point phonons, permittivity and Born charges with their ground state (9 atoms, 96 k-points, further k-points of its own for the field's response): 17 s on 16 vCPUs (AMD EPYC).", "pydefect, finite-size charge corrections, 11 runs: 2 to 3 s each on 4 vCPUs, summing to 28 s.", "Its runs, timed or not, include those on the perfect crystal, and any on an element, but not those behind its hull of competing phases."]}}